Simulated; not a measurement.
{"formula": "AgInTeS", "space_group": "Cc", "property": "Raman spectrum", "method": {"name": "harmonic modes at Γ, from force constants by displacements in r²SCAN+rVV10, and Born charges and Raman tensors by perturbation theory in r²SCAN, with Placzek's formula for a powder's areas at 532 nm and 300 K, off resonance", "program": "The DFT code, with our own scripts for the modes, their symmetries and their areas", "known_error": "In our tests on 40 insulators, half of 110 measured Raman lines were met within 1.4%, and nine in ten within 7%."}, "notes": ["Strongest means of largest area. Widths aren't calculated, and a narrow line may stand taller.", "Only a few kinds of bond are examined in naming a mode's motion, so it may also stretch others.", "Stability away from Γ wasn't calculated.", "The values leave out spin–orbit coupling.", "The remaining notes are on the crystal's structure and ground state.", "r²SCAN+rVV10 puts Cu's and Ag's filled d levels too high, so such a compound's gap is typically 0.6 to 1.1 eV too narrow, and can close."], "caution": "Some of these results are doubtful; see the notes after them.", "structure": {"cell": {"a": 8.691, "b": 8.729, "c": 7.32, "beta": 124.99}, "sites": [["Ag", "4a", 0, 0.1568, 0], ["In", "4a", 0.0345, 0.3861, 0.5001], ["Te", "4a", 0.1433, 0.1172, 0.7469], ["S", "4a", 0.1464, 0.3856, 0.2531]], "relaxed_in": "r²SCAN+rVV10", "starting_structure": "a calculated one from the Open Quantum Materials Database"}, "values": {"lines_allowed_by_symmetry": 21, "strongest_line_cm-1": null, "strongest_line_percent_of_area": null, "strongest_line_efficiency_1e-9_per_cm_per_sr": null, "total_efficiency_1e-9_per_cm_per_sr": null, "lines": [{"frequency_cm-1": 27, "symmetry": "A″", "area_percent_of_strongest": null, "kinetic_energy_and_motion": "Ag 63%, Te 23%"}, {"frequency_cm-1": 31, "symmetry": "A′", "area_percent_of_strongest": null, "kinetic_energy_and_motion": "Ag 65%, Te 19%"}, {"frequency_cm-1": 49, "symmetry": "A′", "area_percent_of_strongest": null, "kinetic_energy_and_motion": "Ag 54%, In 27%"}, {"frequency_cm-1": 53, "symmetry": "A″", "area_percent_of_strongest": null, "kinetic_energy_and_motion": "Ag 55%, In 25%, Te 16%"}, {"frequency_cm-1": 60, "symmetry": "A′", "area_percent_of_strongest": null, "kinetic_energy_and_motion": "In 59%, Ag 19%"}, {"frequency_cm-1": 63, "symmetry": "A″", "area_percent_of_strongest": null, "kinetic_energy_and_motion": "In 42%, Ag 33%, Te 20%"}, {"frequency_cm-1": 99, "symmetry": "A″", "area_percent_of_strongest": null, "kinetic_energy_and_motion": "Ag 54%, Te 24%, In 22%"}, {"frequency_cm-1": 104, "symmetry": "A′", "area_percent_of_strongest": null, "kinetic_energy_and_motion": "Ag 56%, In 22%, Te 20%"}, {"frequency_cm-1": 121, "symmetry": "A′", "area_percent_of_strongest": null, "kinetic_energy_and_motion": "Te 61%, Ag 34%"}, {"frequency_cm-1": 129, "symmetry": "A″", "area_percent_of_strongest": null, "kinetic_energy_and_motion": "Te 69%, Ag 27%"}, {"frequency_cm-1": 137, "symmetry": "A″", "area_percent_of_strongest": null, "kinetic_energy_and_motion": "In 57%, Ag 34%"}, {"frequency_cm-1": 156, "symmetry": "A′", "area_percent_of_strongest": null, "kinetic_energy_and_motion": "Te 52%, In 42%"}, {"frequency_cm-1": 161, "symmetry": "A″", "area_percent_of_strongest": null, "kinetic_energy_and_motion": "Te 67%, In 31%"}, {"frequency_cm-1": 170, "symmetry": "A′", "area_percent_of_strongest": null, "kinetic_energy_and_motion": "Te 52%, In 45%"}, {"frequency_cm-1": 173, "symmetry": "A″", "area_percent_of_strongest": null, "kinetic_energy_and_motion": "In 57%, Te 42%"}, {"frequency_cm-1": 224, "symmetry": "A″", "area_percent_of_strongest": null, "kinetic_energy_and_motion": "S 94%; stretches Ag–S"}, {"frequency_cm-1": 228, "symmetry": "A′", "area_percent_of_strongest": null, "kinetic_energy_and_motion": "S 82%; stretches Ag–S"}, {"frequency_cm-1": 262, "symmetry": "A′", "area_percent_of_strongest": null, "kinetic_energy_and_motion": "S 86%; stretches In–S and Ag–S"}, {"frequency_cm-1": 281, "symmetry": "A″", "area_percent_of_strongest": null, "kinetic_energy_and_motion": "S 83%, In 15%; stretches In–S and Ag–S"}, {"frequency_cm-1": 300, "symmetry": "A′", "area_percent_of_strongest": null, "kinetic_energy_and_motion": "S 85%; stretches In–S"}, {"frequency_cm-1": 302, "symmetry": "A″", "area_percent_of_strongest": null, "kinetic_energy_and_motion": "S 93%; stretches In–S"}], "optical_modes_by_where_symmetry_allows_them": {"Raman and infrared": "10A′ + 11A″"}, "mean_electronic_permittivity": 8.27}, "ground_state": {"method": "r²SCAN+rVV10", "program": "dft", "energy_above_hull_meV_per_atom": 34, "magnetic_order": "none"}, "notes_on_the_results": {"notes": ["In r²SCAN+rVV10 the least direct gap is only 0.65 eV, under our limit of 0.7 eV, below which a response of third order depends strongly on the gap, and may not be converged. So the lines' areas are unsettled, and nothing that rests on them counts as a value.", "Its lines under 50 cm⁻¹ aren't counted among the strongest, in the shares or in the efficiencies. They lie close to the laser's own line, and their areas go nearly as the inverse square of an unsure frequency. As calculated, and in percent of the strongest line above 50 cm⁻¹, those areas are 11 at 27, 5 at 31 and 7 at 49 cm⁻¹.", "By the unsettled areas, the line of largest area above 50 cm⁻¹, at 156 cm⁻¹ and of symmetry A′, has an efficiency of 11809 × 10⁻⁹ per cm and steradian, and 48% of the area of all the transverse lines above 50 cm⁻¹. Together, they have 24714 × 10⁻⁹ per cm and steradian.", "In the vibration at 156 cm⁻¹, with the largest move of an atom taken as 0.1 Å, the first-order changes of length include +0.01 to +0.02 Å for In–S (2.50 to 2.51 Å long), +0.04 Å for Ag–S (2.52 to 2.55 Å long), −0.14 to −0.09 Å for In–Te (2.78 to 2.79 Å long) and +0.05 to +0.07 Å for Ag–Te (2.78 to 2.82 Å long, and changing most at 2.82).", "With a least direct gap of only 0.65 eV in r²SCAN+rVV10, the Raman strengths are rough, and in our test a gap of 1.2 eV gave ZnO the wrong strongest line. They grow fast as a gap narrows, so any error in the gap shows in them, and a laser of 2.33 eV that is near the real gap, or above it, gives other strengths, by resonance.", "Polar modes are given at their transverse frequencies, with only the Raman area that is scattered within about 15 cm⁻¹ of those. Their longitudinal and oblique waves scatter at other frequencies, up to 325 cm⁻¹, and are left out of the lines, the total and the shares."]}, "run_times": {"this_property": ["r²SCAN+rVV10 finite-difference Γ-point phonons with their ground state (8 atoms, 180 k-points): 2.7 min on 16 vCPUs (AMD EPYC).", "r²SCAN DFPT permittivity and Born charges with their ground state (8 atoms, 180 k-points, further k-points of its own for the field's response): 2.2 min on 16 vCPUs (AMD EPYC).", "r²SCAN DFPT Raman tensors and χ⁽²⁾ with their ground state (8 atoms, 4×4×4 k-mesh, 294-point k-mesh for the density and further k-points of its own for the field's response): 13 min on 16 vCPUs (AMD EPYC).", "Together these used 4.9 vCPU-hours."]}}